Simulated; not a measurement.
{"material": "amorphous Fe₆₂B₁₉Co₁₉", "nominal_atomic_percent": {"B": 19.0, "Co": 19.0, "Fe": 62.0}, "how_its_cells_were_made": "The learned potential PET-OMat-S 1.0 cooled 4 melts of about 100 atoms (starting temperature 2600 to 2700 K) at 72 to 75 K/ps, with its pressure corrected to DFT's, to 45% of their starting temperature, and then to 300 K in a few ps. VASP, in r²SCAN at one k-point, with collinear spin from a ferromagnetic start, then relaxed each glass's atoms and volume at 0 K. So fast a quench leaves more disorder than a real glass has, and the composition may really crystallise or unmix.", "cell": "Number 3 of 4. One cell's values scatter about the glass's.", "atoms_in_the_cell": {"B": 19, "Co": 19, "Fe": 62}, "structure": {"method": "A learned potential's quench, relaxed in r²SCAN by VASP.", "cubic_cell_side_angstrom": 10.161, "positions_angstrom": {"B": [[5.58, 1.09, 0.07], [4.12, 0.27, 4.97], [9.18, 4.06, 2.41], [6.65, 9.2, 6.94], [3.19, 2.0, 8.68], [1.32, 3.79, 7.74], [3.08, 9.39, 0.46], [1.3, 6.68, 1.02], [6.37, 3.48, 1.36], [5.78, 5.23, 4.13], [8.05, 4.04, 8.54], [2.21, 3.55, 6.18], [4.34, 5.89, 1.56], [5.21, 0.15, 3.58], [7.62, 6.33, 1.19], [1.24, 1.15, 3.05], [5.43, 3.08, 6.48], [4.86, 7.26, 0.71], [9.36, 1.42, 6.72]], "Co": [[6.03, 5.3, 0.57], [5.93, 4.29, 8.37], [7.19, 0.36, 3.33], [9.11, 1.34, 0.07], [4.08, 4.35, 5.4], [7.5, 6.58, 4.28], [3.96, 8.08, 9.25], [1.34, 6.51, 3.15], [9.16, 6.15, 2.58], [8.83, 5.1, 6.78], [7.17, 4.78, 2.65], [6.42, 3.27, 4.58], [8.4, 9.78, 6.03], [1.44, 9.15, 3.72], [8.0, 8.56, 8.42], [10.03, 6.1, 4.98], [1.31, 1.04, 9.5], [3.82, 6.23, 7.25], [3.79, 6.01, 3.51]], "Fe": [[7.96, 2.42, 2.25], [0.14, 2.81, 3.61], [5.11, 9.31, 1.47], [0.24, 0.6, 5.07], [8.32, 1.78, 4.79], [9.98, 7.27, 8.02], [4.54, 2.16, 4.17], [9.37, 9.28, 0.01], [6.46, 5.08, 6.27], [7.98, 7.38, 6.36], [0.22, 9.84, 7.76], [2.17, 7.92, 7.52], [8.34, 4.4, 0.5], [4.11, 5.67, 9.57], [0.41, 2.49, 1.32], [1.98, 3.4, 9.73], [5.86, 7.28, 7.77], [8.55, 4.29, 4.48], [9.43, 6.87, 0.18], [3.54, 3.88, 7.8], [3.03, 7.73, 1.72], [2.55, 7.1, 5.19], [4.48, 8.95, 6.61], [4.05, 8.53, 3.95], [7.05, 2.54, 9.82], [9.42, 0.35, 2.53], [7.8, 0.72, 8.11], [9.61, 2.62, 8.38], [4.81, 4.07, 2.64], [5.18, 6.83, 5.31], [2.24, 1.94, 4.71], [5.53, 1.67, 2.03], [7.64, 6.06, 8.83], [7.87, 8.29, 2.07], [1.96, 4.42, 4.15], [0.25, 8.2, 1.98], [3.28, 0.34, 2.82], [4.53, 3.25, 0.17], [1.49, 1.75, 7.23], [7.54, 2.86, 6.9], [1.44, 8.36, 9.82], [7.27, 0.17, 0.78], [6.66, 7.82, 0.05], [5.29, 1.88, 8.3], [1.85, 6.01, 9.24], [2.98, 10.1, 8.3], [1.42, 5.56, 6.68], [9.99, 4.88, 8.82], [6.07, 0.9, 5.92], [5.71, 9.71, 8.84], [0.08, 3.25, 5.96], [5.83, 6.96, 2.59], [0.43, 8.21, 5.84], [6.42, 8.8, 4.7], [3.63, 1.09, 0.3], [2.75, 2.62, 2.17], [1.36, 0.04, 1.35], [3.77, 1.68, 6.52], [2.63, 4.97, 1.53], [2.33, 9.78, 5.87], [9.05, 8.45, 4.11], [0.43, 4.82, 1.09]]}}, "density": {"method": "The volume that VASP's r²SCAN gave after the learned potential's quench.", "known_error": "Against 31 measured amorphous metals it was 3% high on average, and its root-mean-square error in a change was 9%.", "g_per_cm3": 7.58}}